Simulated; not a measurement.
{"formula": "BaGaAlSe4", "space_group": "P4/nbm", "property": "band gap", "method": {"name": "HSE06, without phonons or spin–orbit coupling, but for the values that name the coupling", "program": "dft", "known_error": "In our tests on 150 semiconductors to which it gave 1 to 4 eV, HSE06 missed the measured gap by 0.3 eV on average, and was up to about 1 eV too narrow in ionic ones."}, "notes": ["The change that spin–orbit coupling makes to the gap is from HSE06 made self-consistent with it.", "In our tests on 16 gaps under 4 eV, HSE06 with the coupling was 0.2 eV narrower than measured on average, and it can be 1 eV narrower in an ionic crystal."], "values": {"band_gap_eV": 2.87, "gap_type": "indirect", "valence_top_at": "Γ", "conduction_bottom_at": "Z", "least_direct_gap_eV": 3.2, "least_direct_gap_at": "Γ", "band_gap_with_spin_orbit_eV": 2.71, "least_direct_gap_with_spin_orbit_eV": 3.04}, "structure": {"origin_choice": 2, "cell": {"a": 8.032, "c": 6.203}, "sites": [["Ba", "2a", 0.25, 0.25, 0], ["Ga", "2d", 0.75, 0.25, 0.5], ["Al", "2c", 0.75, 0.25, 0], ["Se", "8m", 0.0876, 0.9124, 0.2482]], "relaxed_in": "r²SCAN+rVV10", "starting_structure": "a calculated one, made by putting other elements into a structure from the Materials Project or the Crystallography Open Database and relaxing it with the learned potential PET-OMat"}, "ground_state": {"method": "r²SCAN+rVV10", "program": "dft", "energy_above_hull_meV_per_atom": 6, "band_gap_eV": 2.36, "magnetic_order": "none"}, "run_times": {"this_property": ["HSE06 single point with band energies, 2 runs (14 atoms): 25 s (8 k-points, bands at 2 k-points) and 39 s (36 k-points, bands at 4 k-points) on 16 vCPUs (AMD EPYC).", "r²SCAN+SOC single point with band energies (14 atoms, 16 k-points, with a search for the band edges over many further k-points): 20 s on 16 vCPUs (AMD EPYC).", "HSE06+SOC single point (14 atoms, 8 k-points): 56 s on 16 vCPUs (AMD EPYC).", "r²SCAN single point, 2 runs (14 atoms): 12 s (24 k-points) and 20 s (96 k-points) on 4 vCPUs (AMD EPYC).", "r²SCAN single point with band energies (14 atoms, 24 k-points, bands at 59 k-points): 14 s on 16 vCPUs (AMD EPYC).", "r²SCAN single point with band energies (14 atoms, 24 k-points, bands at 20 k-points): 18 s on 4 vCPUs (AMD EPYC).", "Together these used 44 vCPU-minutes."]}}